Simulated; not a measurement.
{"formula": "YAg", "space_group": "Pm-3m", "property": "relaxed structure and ground state", "method": {"name": "vdW-DF-cx", "program": "VASP 6.6.1", "in_general": "The crystal is relaxed with density functional theory in VASP, a plane-wave PAW code, using vdW-DF-cx, a nonlocal van der Waals functional, with spin. DFT starts from a learned potential's guess (PET-MAD or PET-OMat) where that lies near the starting structure, and from the starting structure too where the guess goes far. A few collinear magnetic orders are tried wherever a moment survives, and the relaxation keeps the starting symmetry unless such an order lowers it. All this is at 0 K, for perfectly ordered crystals, without zero-point energy, spin–orbit coupling or a Hubbard U. VASP gives the energies, forces and stresses, and our own optimiser moves the atoms and the cell, with the stress corrected for the finite cutoff."}, "structure": {"cell": {"a": 3.588}, "sites": [["Y", "1a", 0, 0, 0], ["Ag", "1b", 0.5, 0.5, 0.5]], "relaxed_in": "vdW-DF-cx", "starting_structure": "a measured one from the Crystallography Open Database", "before_relaxation": {"space_group": "Pm-3m", "cell": {"a": 3.61}, "sites": [["Y", "1a", 0, 0, 0], ["Ag", "1b", 0.5, 0.5, 0.5]]}}, "values": {"volume_Å3_per_atom": 23.1, "density_g_per_cm3": 7.07, "formation_energy_eV_per_atom": -0.365, "band_gap_eV": 0.0, "magnetic_order": "none"}, "measured": ["Measured at an unlisted temperature: a = 3.610 Å (IMD special report series 10, 303, 1964; COD 1509564). The relaxed volume is 1.8% smaller."], "notes_on_the_results": {"notes": ["Relaxed YAg: space group Pm-3m, 2 atoms in the primitive cell, 23.10 Å³ per atom, 7.07 g/cm³", "Neighbours: Y has 8 Ag at 3.11 Å and 6 Y at 3.59 Å. Ag has 8 Y at 3.11 Å and 6 Ag at 3.59 Å.", "Formation energy: −0.365 eV per atom, from hcp Y (space group P6_3/mmc) and fcc Ag (space group Fm-3m).", "Magnetism: no moments. No lower state came from starting with parallel or opposed spins.", "Band gap (vdW-DF-cx): none, so it is a metal. The density of states at the Fermi level, averaged over about 0.1 eV, is 0.59 per eV per atom."]}, "run_times": {"this_calculation": ["VASP, vdW-DF-cx single point, 6 runs (light settings): from 12 s (2 atoms, 864 k-points) to 64 s (4 atoms, 432 k-points, spin-polarised) on 16 vCPUs (Intel Xeon), summing to 3.5 min.", "The learned potential PET-OMat, finite-difference Hessian to precondition DFT's relaxation, 2 runs (2 atoms): 8 to 9 s each on 4 vCPUs (AMD EPYC).", "VASP, vdW-DF-cx relaxation, 2 runs (2 atoms, 4 steps): 75 s (2,916 k-points) and 1.8 min (11×11×11 k-mesh) on 16 vCPUs (Intel Xeon).", "VASP, vdW-DF-cx single point with band energies (2 atoms, 11×11×11 k-mesh, bands at 118 k-points): 29 s on 16 vCPUs (Intel Xeon).", "Together these used 1.9 vCPU-hours."]}}